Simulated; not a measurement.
{"formula": "C8H13CuN5O7", "space_group": "P-1", "property": "orbital make-up of the electronic states", "method": {"name": "r²SCAN+rVV10, with Löwdin's projections of the states", "program": "our DFT code", "known_error": "In our tests on 61 crystals, our DFT code and VASP agreed within 0.05 eV on a centre and 1 point on a share nine times in ten, but another choice of orbitals often changes a share by 10 to 60% of itself, and typically moves a centre by 0.1 eV, or by 0.3 for an early metal's d and 0.7 for a metal's p."}, "notes": ["Our DFT code projects the states on free atoms' orbitals, made orthogonal by Löwdin's method, and our own script averages over energy, so counts and shares are approximate.", "A shell's centre is the mean energy of the middle 80% of its filled states, over all its element's atoms, and its marks are the means around their 10% and 90% points. Its count includes its share of the bonds, so a formally empty shell has one too.", "Energies are from the valence-band top, and states are counted down to −12 eV. A shell may have gaps between its marks, so its centre is a mean and needn't be a level. Weight in a distant band can pull a mark far out, and the centre too.", "The shares of the highest filled and the lowest empty state are means over any states that are degenerate with them. Those within 0.3 eV can differ, since a flatter band nearby can outweigh that state.", "The rest of the states lies in shells that aren't named, such as most elements' outer s, or in no orbital, as between the atoms. Most metals' empty p shells aren't projected on, so their neighbours' counts and shares take in part of that weight.", "The remaining notes are on the crystal's structure and ground state.", "r²SCAN binds monovalent Cu in oxides too weakly against divalent Cu and the metal, by about 0.1 eV for each Cu atom in our test against measurement. So it makes Cu₂O unstable against CuO and Cu, though the real one is stable.", "Without a U, the gap in r²SCAN+rVV10 of a compound with moments on an open d shell can be several times too narrow.", "r²SCAN+rVV10 can choose the wrong magnetic order, or give one to a crystal that really has none."], "caution": "Some of these results are doubtful; see the notes after them.", "structure": {"cell": {"a": 6.631, "b": 7.449, "c": 12.976, "alpha": 86.04, "beta": 80.95, "gamma": 72.18}, "sites": [["Cu", "2i", 0.2526, 0.1233, 0.33], ["C", "2i", 0.2322, 0.3618, 0.1343], ["C", "2i", 0.241, 0.1277, 0.9151], ["C", "2i", 0.2496, 0.0808, 0.1002], ["C", "2i", 0.2485, 0.4486, 0.441], ["C", "2i", 0.251, 0.9366, 0.9159], ["C", "2i", 0.2611, 0.8318, 0.0079], ["C", "2i", 0.2667, 0.1398, 0.5508], ["C", "2i", 0.3136, 0.3265, 0.5351], ["O", "2i", 0.112, 0.777, 0.6407], ["O", "2i", 0.1866, 0.6239, 0.4513], ["O", "2i", 0.2615, 0.0462, 0.4736], ["O", "2i", 0.2428, 0.0769, 0.6424], ["O", "2i", 0.2685, 0.3751, 0.3526], ["O", "2i", 0.3045, 0.8537, 0.3031], ["O", "2i", 0.3456, 0.5717, 0.781], ["N", "2i", 0.2297, 0.3725, 0.033], ["N", "2i", 0.2322, 0.2425, 0.8331], ["N", "2i", 0.24, 0.1931, 0.0113], ["N", "2i", 0.2459, 0.1896, 0.1797], ["N", "2i", 0.2607, 0.8998, 0.1015], ["H", "2i", 0.1457, 0.7278, 0.5694], ["H", "2i", 0.1631, 0.8901, 0.637], ["H", "2i", 0.2213, 0.4826, 0.1785], ["H", "2i", 0.2514, 0.4078, 0.6059], ["H", "2i", 0.2642, 0.3689, 0.8337], ["H", "2i", 0.2443, 0.1865, 0.7615], ["H", "2i", 0.2366, 0.7783, 0.3547], ["H", "2i", 0.257, 0.8699, 0.8437], ["H", "2i", 0.2798, 0.8341, 0.2319], ["H", "2i", 0.2714, 0.6838, 0.0061], ["H", "2i", 0.2532, 0.6414, 0.7296], ["H", "2i", 0.489, 0.2896, 0.5266], ["H", "2i", 0.4884, 0.5571, 0.7444]], "relaxed_in": "r²SCAN+rVV10", "starting_structure": "a measured one from the Crystallography Open Database"}, "values": {"filled_shells": {"Cu 3d": {"electrons_per_atom": 9.2, "centre_eV": -1.84, "lower_mark_eV": -4.3, "upper_mark_eV": -0.4}, "C 2p": {"electrons_per_atom": 2.3, "centre_eV": -5.7, "lower_mark_eV": -9.4, "upper_mark_eV": -1.6}, "O 2p": {"electrons_per_atom": 4.9, "centre_eV": -3.91, "lower_mark_eV": -7.9, "upper_mark_eV": -1.2}, "N 2p": {"electrons_per_atom": 3.5, "centre_eV": -5.0, "lower_mark_eV": -10.1, "upper_mark_eV": -1.1}, "H 1s": {"electrons_per_atom": 0.5, "centre_eV": -6.61, "lower_mark_eV": -9.2, "upper_mark_eV": -3.8}}, "shares_within_0.3_eV_of_the_valence_band_top_percent": {"Cu 3d": 32, "N 2p": 29, "O 2p": 26, "C 2p": 9, "the rest": 4}, "shares_within_0.3_eV_of_the_conduction_band_bottom_percent": {"Cu 3d": 64, "O 2p": 22, "N 2p": 5, "C 2p": 1, "the rest": 7}, "shares_of_the_highest_filled_state_percent": {"N 2p": 40, "Cu 3d": 34, "O 2p": 14, "C 2p": 9, "the rest": 3}, "shares_of_the_lowest_empty_state_percent": {"Cu 3d": 64, "O 2p": 22, "N 2p": 5, "C 2p": 2, "H 1s": 1, "the rest": 7}, "other_spins_edge_below_the_valence_band_top_eV": 0.07, "other_spins_edge_above_the_conduction_band_bottom_eV": 1.56, "top_and_bottom_have_opposite_spins": false}, "ground_state": {"method": "r²SCAN+rVV10", "program": "our DFT code", "energy_above_hull_meV_per_atom": 154, "magnetic_order": "ferromagnetic", "kind_of_order_is_decided_in_this_method": false}, "notes_on_the_results": {"notes": ["What a shell has below the lowest energy that is counted, as in the 2s bands of N, O and F, is left out, so its count can be short. That limit may run through a band here, so the marks and centres of N 2p may depend on it.", "The remaining notes are on the crystal's structure and ground state.", "Its volume ends 6% smaller than in the measured structure from which it began. The calculation leaves out thermal and zero-point expansion.", "The magnetic order is undecided, since the lowest states are too close to rank with confidence."]}, "run_times": {"this_property": ["Our DFT code, r²SCAN+rVV10 single point with density of states (68 atoms, 48 k-points, 360-point k-mesh for the density of states, spin-polarised): 6.9 min on 16 vCPUs (Intel Xeon)."]}}